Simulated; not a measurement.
{"formula": "C7H12N2O6", "space_group": "P2_1", "property": "Bader charges", "method": {"name": "r²SCAN+rVV10, with Bader's analysis of the density", "program": "our DFT code", "known_error": "In our tests on over 100 crystals, our DFT code's and VASP's mean charges of an element differed by 0.01 e in the median, and by about 0.3 e at most, in perchlorates, where our DFT code's match a calculation with all the electrons."}, "notes": ["Sites are numbered by element in the order of the structure's list, and are given only where an element's atoms differ by 0.05 e or more.", "A Bader charge is not an oxidation state: in a salt it's usually smaller, and in an alloy it also counts how the atoms share the space.", "Our own script averages the atoms' charges, and gives any maximum of the density on a bond between two like atoms of a non-metal or metalloid to those atoms.", "The remaining notes are on the crystal's structure and ground state.", "In a crystal of molecules, the gap in r²SCAN+rVV10 was typically 35 to 45% narrower than by G₀W₀ in our tests."], "structure": {"cell": {"a": 6.136, "b": 6.199, "c": 12.677, "beta": 102.15}, "sites": [["C", "2a", 0.0255, 0, 0.1253], ["C", "2a", 0.0125, 0.3085, 0.4417], ["C", "2a", 0.1601, 0.2954, 0.5504], ["C", "2a", 0.1751, 0.6127, 0.8463], ["C", "2a", 0.2123, 0.326, 0.3933], ["C", "2a", 0.3508, 0.3055, 0.5004], ["C", "2a", 0.3867, 0.5417, 0.9233], ["H", "2a", -0.0025, 0.8904, 0.8019], ["H", "2a", 0.0717, 0.8206, 0.2628], ["H", "2a", 0.1266, 0.8935, 0.9335], ["H", "2a", 0.1852, 0.5818, 0.7628], ["H", "2a", 0.2598, 0.7684, 0.1799], ["H", "2a", 0.2749, 0.9334, 0.836], ["H", "2a", 0.3401, 0.8009, 0.5158], ["H", "2a", 0.3591, 0.165, 0.7319], ["H", "2a", 0.3729, 0.5688, 1.0068], ["H", "2a", 0.4145, 0.3703, 0.9125], ["H", "2a", 0.4557, 0.4878, 0.2551], ["H", "2a", 0.4692, 0.1293, 0.0922], ["O", "2a", 0.0842, 0.054, 0.0414], ["O", "2a", 0.132, 0.2811, 0.6443], ["O", "2a", 0.1917, 0.8044, 0.595], ["O", "2a", 0.2448, 0.3503, 0.3005], ["O", "2a", 0.438, 0.798, 0.4583], ["O", "2a", 0.4687, 0.0862, 0.7862], ["N", "2a", 0.1206, 0.8456, 0.192], ["N", "2a", 0.1424, 0.8488, 0.8565]], "relaxed_in": "r²SCAN+rVV10", "starting_structure": "a measured one from the Crystallography Open Database"}, "values": {"mean_charges_e": {"C": 0.76, "H": 0.39, "O": -1.25, "N": -1.26}, "charges_of_unlike_sites_e": {"C1": 1.58, "C2": 0.9, "C3": 0.96, "C4": 0.31, "C5": 0.95, "C6": 0.69, "C7": -0.04, "H1": 0.5, "H2": 0.5, "H3": 0.52, "H4": 0.09, "H5": 0.49, "H6": 0.52, "H7": 0.66, "H8": 0.63, "H9": 0.04, "H10": 0.05, "H11": 0.63, "H12": 0.06, "N1": -1.34, "N2": -1.18}, "mean_basin_volumes_Å3": {"C": 7.4, "H": 3.6, "O": 17.5, "N": 15.3}}, "ground_state": {"method": "r²SCAN+rVV10", "program": "our DFT code", "energy_above_hull_meV_per_atom": 184, "magnetic_order": "none"}, "notes_on_the_results": {"notes": ["The basins leave out 2% of the cell, where the density is under 0.001 electrons per bohr³.", "The remaining notes are on the crystal's structure and ground state.", "Its volume ends 6% smaller than in the measured structure from which it began. The calculation leaves out thermal and zero-point expansion."]}, "run_times": {"this_property": ["Our DFT code, r²SCAN+rVV10 single point with Bader charges (54 atoms, 90 k-points): 34 s on 16 vCPUs (AMD EPYC)."]}}